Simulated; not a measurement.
{"formula": "Hf6GeBi2", "space_group": "P-62m", "property": "Bader charges", "method": {"name": "r²SCAN, with Bader's analysis of the density", "program": "our DFT code", "known_error": "In our tests on over 100 crystals, our DFT code's and VASP's mean charges of an element differed by 0.01 e in the median, and by about 0.3 e at most, in perchlorates, where our DFT code's match a calculation with all the electrons."}, "notes": ["A Bader charge is not an oxidation state: in a salt it's usually smaller, and in an alloy it also counts how the atoms share the space.", "Our own script averages the atoms' charges, and gives any maximum of the density on a bond between two like atoms of a non-metal or metalloid to those atoms.", "Electrons between the atoms, as in an electride, count as an atom's unless the density has a maximum there.", "The values leave out spin–orbit coupling."], "values": {"mean_charges_e": {"Hf": 0.91, "Ge": -2.05, "Bi": -1.7}, "mean_basin_volumes_Å3": {"Hf": 18.4, "Ge": 22.8, "Bi": 31.4}}, "structure": {"cell": {"a": 7.583, "c": 3.939}, "sites": [["Hf", "3f", 0.3882, 0, 0], ["Hf", "3g", 0.7608, 0, 0.5], ["Ge", "1a", 0, 0, 0], ["Bi", "2d", "1/3", "2/3", 0.5]], "relaxed_in": "r²SCAN", "starting_structure": "a calculated one from the Open Quantum Materials Database"}, "ground_state": {"method": "r²SCAN", "program": "our DFT code", "energy_above_hull_meV_per_atom": 18, "magnetic_order": "none"}, "run_times": {"this_property": ["Our DFT code, r²SCAN single point with Bader charges (9 atoms, 637 k-points): 69 s on 4 vCPUs (Intel Xeon)."]}}